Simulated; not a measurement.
{"formula": "Be2SnSiAs4", "space_group": "I-4", "property": "point defect", "of": {"defect": "O on As's site"}, "method": {"name": "HSE06 supercell at one k-point, with the atoms held where r²SCAN left them after a search in PBEsol, and corrected for its size", "program": "VASP 6.6.1, with our DFT code for the band gap and the permittivities, our DFT code for the step to the valence-band top, and pydefect 0.10.1 for the correction", "known_error": "Twenty donors' levels were 0.13 eV from measured ones on average, but the eight deeper than 0.1 eV were 0.3 off and the worst 1.2. Any check of this hybrid's levels against measurement, here or in the notes, used r²SCAN's step from the supercell's highest filled level to the valence-band top. None was repeated with the hybrid's own step, which is used here. That step is calculated in our DFT code, and is taken to be the same in VASP."}, "notes": ["Charges from +1 to −1 were calculated, in a supercell of 48 atoms whose images lie 10.2 Å apart. There, at one mean-value k-point, away from Γ, VASP relaxed eleven defect structures with PBEsol, and then, with r²SCAN, the best at each charge that the defect held. A relaxation stops, often at its first step in the second functional, once it is predicted to gain under 4 meV more in the first or 8 meV in the second, and that gain is counted. One that runs out of steps may have up to 50 meV left. The size correction (after Kumagai and Oba) uses a static permittivity of 12.0 to 12.1 by axis.", "Only the nearest neighbours are listed, so longer bonds may be left out.", "The remaining notes are on the crystal's structure and ground state.", "With spin–orbit coupling a gap in r²SCAN is usually too narrow, so it needn't be nearer the real one than the gap without."], "structure": {"cell": {"a": 5.475, "c": 10.974}, "sites": [["Be", "2a", 0, 0, 0], ["Be", "2c", 0, 0.5, 0.25], ["Sn", "2b", 0, 0, 0.5], ["Si", "2d", 0, 0.5, 0.75], ["As", "8g", 0.2164, 0.23, 0.1322]], "relaxed_in": "r²SCAN", "starting_structure": "a calculated one from the Open Quantum Materials Database"}, "values": {"host_band_gap_eV": 1.31, "stable_charges": [1, 0, -1], "transition_levels": [{"charges": "+1/0", "above_valence_band_eV": 0.33, "below_conduction_band_eV": 0.98}, {"charges": "0/-1", "above_valence_band_eV": 0.64, "below_conduction_band_eV": 0.68}]}, "ground_state": {"method": "r²SCAN", "program": "our DFT code", "energy_above_hull_meV_per_atom": 14, "magnetic_order": "none"}, "notes_on_the_results": {"notes": ["VASP then ran HSE06 on three of the defect's structures and on the perfect cell, with the atoms held. Those are the states that were stable in r²SCAN or might become so, and the hybrid hasn't tested any other charge. The valence-band top is the perfect cell's highest level, moved by HSE06's own step from its k-point to the true top, and the gap of 1.3 eV is HSE06's by our DFT code. These values leave out spin–orbit coupling, which narrows the ground state's gap by 0.10 eV. The step from the perfect cell's highest filled level to the valence-band top is 0.60 eV, by two HSE06 runs in our DFT code on r²SCAN's structures: the perfect supercell at its one k-point, and the crystal's own cell on a k-mesh. Having only one k-point shifts that level, usually downwards through the exact exchange, and counting the step from it cancels that error.", "As the Fermi level rises through the gap, the defect's charge goes from +1 to 0, then −1. (+1/0) lies 0.33 eV above the valence-band top and 0.98 eV below the conduction-band bottom. (0/−1) lies 0.64 eV above the valence-band top and 0.68 eV below the conduction-band bottom.", "Counting from the valence-band top, the study from r²SCAN's energies, in the same gap, has (+1/0) at 0.28 eV; (0/−1) at 0.62 eV.", "At a charge of +1, it has 1 Be at 1.68 Å, 1 Si at 1.72 Å and 1 Sn at 2.43 Å, where As had 2 Be at 2.26 to 2.29 Å, 1 Si at 2.38 Å and 1 Sn at 2.59 Å (of which 1 Be is now 3.51 Å away), and lies 0.7 Å off the site. At a charge of 0, with one unpaired electron and 46% of the atoms' spin on one Sn, it has 1 Be at 1.59 Å, 1 Si at 1.66 Å and 1 Sn at 2.77 Å, where As had 2 Be at 2.26 to 2.29 Å, 1 Si at 2.38 Å and 1 Sn at 2.59 Å (of which 1 Be is now 3.50 Å away), and lies 0.9 Å off the site. At a charge of −1, it has 1 Be at 1.54 Å and 1 Si at 1.63 Å, where As had 2 Be at 2.26 to 2.29 Å, 1 Si at 2.38 Å and 1 Sn at 2.59 Å (of which 1 Be is now 3.31 Å away and 1 Sn is now 2.95 Å away), and lies 1.1 Å off the site.", "The remaining notes are on the crystal's structure and ground state.", "At its size, the gap in r²SCAN is typically 20 to 40% too narrow, by our tests, and can be under half the real one."]}, "run_times": {"this_property": ["Our DFT code, r²SCAN single point (8 atoms, 75 k-points): 7 s on 4 vCPUs (AMD EPYC).", "Our DFT code, HSE06 single point with band energies (8 atoms, 5×5×5 k-mesh, bands at 4 k-points): 92 s on 16 vCPUs (AMD EPYC).", "Our DFT code, r²SCAN single point with band energies (8 atoms, 128 k-points, bands at 4 k-points): 9 s on 4 vCPUs (AMD EPYC).", "Our DFT code, r²SCAN DFPT Γ-point phonons, permittivity and Born charges with their ground state (8 atoms, 128 k-points, 432-point k-mesh for the density and further k-points of its own for the field's response): 82 s on 16 vCPUs (AMD EPYC).", "pydefect, finite-size charge corrections, 12 runs: 2 to 3 s each on 4 vCPUs, summing to 25 s.", "Our DFT code, HSE06 single point of the perfect supercell for the step to the valence-band top (48 atoms, 1 k-point): 11 s on 16 vCPUs (Intel Xeon).", "Our DFT code, HSE06 single point with band edges for the step to the valence-band top (8 atoms, 125 k-points): 8 s on 16 vCPUs (Intel Xeon).", "Its runs, timed or not, include those on the perfect crystal, and the semilocal search for the defect's structures."]}}